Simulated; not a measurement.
{"formula": "Cs3Al2Sb3", "space_group": "P2_1/m", "property": "point defect", "of": {"defect": "Sb on Al's site"}, "method": {"name": "r²SCAN+rVV10 supercell at one k-point, searched from several starting structures in PBEsol, corrected for its size, and set against HSE06's band edges", "program": "VASP 6.6.1, with our DFT code for the band edges and the permittivity, and pydefect 0.10.1 for the correction"}, "notes": ["Charges from +2 to −2 were calculated, in a supercell of 48 atoms whose images lie 10.7 Å apart. There, at one mean-value k-point, away from Γ, VASP relaxed 20 defect structures with PBEsol, and then, with r²SCAN+rVV10, the best at each charge that the defect held. A relaxation stops, often at its first step in the second functional, once it is predicted to gain under 4 meV more in the first or 8 meV in the second, and that gain is counted. One that runs out of steps may have up to 50 meV left. The size correction (after Kumagai and Oba) uses a static permittivity of 9.7 to 15.3 by axis.", "The remaining notes are on the crystal's structure and ground state.", "Without spin–orbit coupling, a narrow gap in r²SCAN+rVV10 of a compound of Sb, Te, Hg or Tl can be too wide as well as too narrow."], "caution": "Some of these results are doubtful; see the notes after them.", "structure": {"cell": {"a": 8.562, "b": 6.374, "c": 11.609, "beta": 109.52}, "sites": [["Cs", "2e", 0.0352, 0.25, 0.1455], ["Cs", "2e", 0.3499, 0.25, 0.9416], ["Cs", "2e", 0.9632, 0.25, 0.5973], ["Al", "4f", 0.4886, 0.4992, 0.3476], ["Sb", "2e", 0.3171, 0.25, 0.4629], ["Sb", "2e", 0.6812, 0.25, 0.2682], ["Sb", "2e", 0.718, 0.25, 0.8219]], "relaxed_in": "r²SCAN+rVV10", "starting_structure": "a guess, made by putting other elements into another crystal's structure, and relaxing or resizing it with learned potentials"}, "values": {"host_band_gap_eV": 1.26, "stable_charges": [1, 0, -1, -2], "transition_levels": [{"charges": "+1/0", "above_valence_band_eV": 0.16, "below_conduction_band_eV": 1.09}, {"charges": "0/-1", "above_valence_band_eV": 1.14, "below_conduction_band_eV": 0.12}, {"charges": "-1/-2", "above_valence_band_eV": 1.26, "below_conduction_band_eV": 0.0}], "formation_energy_with_fermi_level_at_valence_band_top_eV": {"+1": 0.74, "0": 0.9, "-1": 2.04, "-2": 3.3}, "formation_energy_with_fermi_level_in_mid_gap_eV": 0.9, "growth_for_these_energies": {"favours_the_defect": "most", "chemical_potentials_from_elements_at_0_K_eV": {"Sb": -0.11, "Al": -0.44}, "in_equilibrium_with": ["solid CsSb from the Materials Project", "solid CsAlSb₄ (structure by analogy)"]}, "opposite_growth": {"chemical_potentials_from_elements_at_0_K_eV": {"Sb": -0.95, "Al": 0.0}, "in_equilibrium_with": ["elemental Al", "solid Cs₆AlSb₃"], "adds_to_formation_energy_eV": 1.27}, "unpaired_electrons": {"+1": 1, "0": 0, "-1": 1, "-2": 0}}, "ground_state": {"method": "r²SCAN+rVV10", "program": "our DFT code", "energy_above_hull_meV_per_atom": 0, "magnetic_order": "none"}, "notes_on_the_results": {"notes": ["Aligned by the mean electrostatic potential, HSE06's valence-band top lies 0.21 eV below r²SCAN+rVV10's, and its conduction-band bottom 0.07 eV above r²SCAN+rVV10's, whose gap is 0.98 eV with the supercell's settings. These values leave out spin–orbit coupling, which narrows the ground state's gap by 0.02 eV. Unless it is said below, a deep level stays put while those edges move, so its depth changes by that edge's shift.", "At a charge of +1 the hole has a wide orbital made of the band's own states, so that hole's energy is counted from the valence-band top, and moves with it from r²SCAN to HSE06.", "At a charge of +1, with one unpaired electron and 71% of the atoms' spin on seven Sb, it has 4 Sb at 2.82 to 2.96 Å and 2 Al at 3.35 Å, where Al had 4 Sb at 2.67 to 2.79 Å and 2 Al at 3.19 Å. At a charge of 0, it has 4 Sb at 2.87 to 3.02 Å and 2 Al at 3.31 to 3.34 Å, where Al had 4 Sb at 2.67 to 2.79 Å and 2 Al at 3.19 Å. At a charge of −1, with one unpaired electron and 41% of the atoms' spin on one Sb, it has 4 Sb at 2.85 to 3.23 Å and 2 Al at 3.31 Å, where Al had 4 Sb at 2.67 to 2.79 Å and 2 Al at 3.19 Å, and lies 0.5 Å off the site. At a charge of −2, it has 3 Sb at 2.87 to 3.08 Å and 1 Al at 3.04 Å, where Al had 4 Sb at 2.67 to 2.79 Å and 2 Al at 3.19 Å (of which 1 Al is now 3.63 Å away and 1 Sb is now 3.74 Å away), and lies 1.0 Å off the site.", "The following capture's numbers are only for information, and aren't settled, since a carrier has a wide orbital, which so small a cell confines. At a charge of +1 the defect can capture an electron from the conduction-band bottom, which frees 1.09 eV. The atoms then move, by 3.0 amu^½ Å in mass-weighted distance, and give 0.18 eV to phonons, so the emission peaks at 0.92 eV. Of that relaxation, 0.07 eV is the correction for the cell's size, mostly for the ions' polarisation beyond it. The motion and its forces are only those within the cell. By the forces that set off that motion, the phonons' mean energy is 19 meV, and so the Huang–Rhys factor is 9.5. That makes the band 0.13 eV wide at half its height in the cold, and 0.23 eV at 300 K. The two states' parabolas cross 1.2 eV up, which is the classical barrier to capture without light. Any error in HSE06's gap passes into these energies.", "That near the conduction-band bottom, and at so high a charge, (−1/−2) may not lie in the gap at all, given the error of the correction for the cell's size. Not every starting structure settled in the search for a distortion that traps an electron at a charge of +2, so a lower state at a charge of +1 may have been missed.", "With the Fermi level at the valence-band top, the formation energy is 0.83 eV at a charge of +2. By these runs that charge is never stable, and in a larger cell the defect may not keep it.", "The level (−1/−2) lies inside r²SCAN's own conduction band, and would leave the gap if it moved with that edge to HSE06's. The charge −1 is stable by only 0.06 eV, which is within this method's error, so it may not be stable at all. Only the nearest neighbours are listed, so longer bonds may be left out."], "on_the_method": {"known_error": "This sort of defect wasn't checked systematically, but donors' levels deeper than 0.1 eV were 0.4 eV from measured ones on average, and anion vacancies' 0.6 eV; formation energies were 0.5 eV off for Schottky and Frenkel pairs, nearly all in halides, and a like calculation of neutral oxygen vacancies was 0.8 eV off."}}, "run_times": {"this_property": ["Our DFT code, r²SCAN single point (16 atoms, 18 k-points): 5 s on 4 vCPUs (AMD EPYC).", "Our DFT code, r²SCAN single point (16 atoms, 72 k-points): 6 s on 16 vCPUs (AMD EPYC).", "Our DFT code, r²SCAN single point with band energies, 2 runs (16 atoms, 18 k-points): 6 s (bands at 27 k-points) and 8 s (bands at 56 k-points) on 16 vCPUs (AMD EPYC).", "Our DFT code, r²SCAN single point with band energies (16 atoms, 36 k-points, bands at 4 k-points): 10 s on 4 vCPUs (AMD EPYC).", "Our DFT code, HSE06 single point with band energies (16 atoms, 24 k-points, bands at 4 k-points): 1.8 min on 32 vCPUs (AMD EPYC).", "Our DFT code, r²SCAN DFPT Γ-point phonons, permittivity and Born charges with their ground state (16 atoms, 36 k-points, further k-points of its own for the field's response): 71 s on 16 vCPUs (AMD EPYC).", "pydefect, finite-size charge corrections, 19 runs: 1 to 2 s each on 4 vCPUs (AMD EPYC), summing to 37 s.", "Its runs, timed or not, include those on the perfect crystal, and any on an element, but not those behind its hull of competing phases."]}}